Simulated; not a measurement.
{"formula": "YAg2Si2", "space_group": "I4/mmm", "property": "phonon-limited electrical resistivity", "method": {"name": "Harmonic phonons and their coupling to the electrons by linear response in r²SCAN, without spin–orbit coupling, and then the Boltzmann equation, whose result our own script scales to the converged plasma energy", "program": "dft", "known_error": "In our tests it gave 0.35 to 1.6 times the measured resistivities of 37 compounds, and typically 0.85 times."}, "notes": ["The mesh of phonons stands for a supercell 12 Å wide. The electrons' smearing of 0.4 eV, with which the phonons were calculated, can hide a weak charge-density wave. For the sums over the Fermi surface, the phonons and their coupling were interpolated onto a much denser mesh.", "The resistivity that is given without an axis is the inverse of the conductivity's mean over directions, the mean free path is a mean too, and the plasma energy a root mean square.", "In our tests on 20 superconductors, λ in r²SCAN was typically 1.5 times the value inferred from experiment."], "values": {"resistivity_300K_microohm_cm": 12, "resistivity_by_axis_300K_microohm_cm": {"a": 12, "c": 12}, "resistivity_rise_300K_percent_per_K": 0.37, "resistivity_77K_microohm_cm": 1.7, "resistivity_of_8nm_wire_along_best_of_three_axes_300K_microohm_cm": 38, "current_weighted_mean_free_path_300K_nm": 19, "drude_lifetime_300K_fs": 21, "electronic_thermal_conductivity_by_wiedemann_franz_300K_W_per_m_K": 62, "plasma_energy_eV": 4.4, "plasma_energy_by_axis_eV": {"a": 4.5, "c": 4.2}, "root_mean_square_fermi_speed_1e6_m_per_s": 0.86, "states_of_both_spins_at_fermi_level_per_eV_per_atom": 0.19, "electron_phonon_coupling_lambda": 0.2, "transport_electron_phonon_coupling": 0.21, "phonon_energy_below_which_half_of_the_transport_coupling_lies_meV": 15, "phonon_energy_below_which_half_of_the_resistivity_at_77K_lies_meV": 14}, "structure": {"cell": {"a": 4.137, "c": 10.733}, "sites": [["Y", "2a", 0, 0, 0], ["Ag", "4d", 0, 0.5, 0.25], ["Si", "4e", 0, 0, 0.3937]], "relaxed_in": "r²SCAN", "starting_structure": "a calculated one from the Materials Cloud three-dimensional crystals database, as copied in the data set Massive Atomic Diversity"}, "ground_state": {"method": "r²SCAN", "program": "dft", "energy_above_hull_meV_per_atom": 0, "magnetic_order": "none"}, "notes_on_the_results": {"notes": ["In μΩ cm, the resistivity is 1207 times the transport coupling, λ_tr, over the square of the plasma energy in eV, times 0.94 for how fully 300 K excites the phonons, and times 0.99 for the rest: the current favours the states that scatter least, and the bands change within kT of the Fermi level. The rise with temperature and the value at 77 K are by Ziman's formula, which at 77 K lay 10 to 80% above the full Boltzmann equation in our tests.", "The wire is a square one along a, the best of three directions at right angles, whose walls scatter every electron diffusely. Wires in other directions may differ: in our two tests on cubic metals, they gave up to 7% more in NiAl, and about twice as much in ReO₃.", "The mean free path isn't scaled to the converged plasma energy, and its convergence with the mesh for the Fermi surface wasn't checked. With an eighth of the points on the mesh for the Fermi surface, the resistivity comes out 5% higher, and changes by up to 5% along single directions, and the wire's differs by 4%. That is usually mostly the coarser mesh's own error, and no error bar. The full mesh's density of states is within 3% of the converged one. The phonons' own mesh wasn't refined. At q = (0.5, 0, 0.5) in the reciprocal axes of the cell that is given, where a distortion would double the primitive cell, the phonons are merely interpolated, so an instability there could be missed."]}, "run_times": {"this_property": ["r²SCAN single point, 2 runs (5 atoms): 6 s (128 k-points) and 12 s (972 k-points) on 4 vCPUs (AMD EPYC).", "r²SCAN relaxation (5 atoms, 400 k-points, 5 steps): 12 s on 4 vCPUs (AMD EPYC).", "r²SCAN DFPT electron–phonon coupling with its ground state, Boltzmann resistivity and Eliashberg equations (5 atoms, 432 k-points, 16-point q-mesh, 8,192-point fine k- and q-mesh): 37 min on 16 vCPUs (AMD EPYC).", "Together these used 9.8 vCPU-hours."]}}